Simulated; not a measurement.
{"formula": "K2SiP2", "space_group": "Ibam", "property": "electronic permittivity and Born charges", "method": {"name": "HSE06 perturbation theory, with the ions held, on the structure from r²SCAN+rVV10", "program": "dft", "known_error": "In our tests of HSE06 on 19 crystals without moments, the electronic permittivity was typically 2% from the measured one, and at worst 35% too low."}, "notes": ["Those differ slightly, which adds to the error of any difference between the runs, and can by itself fail a check.", "The indices and the reflectance, at normal incidence, hold well below the gap and above the vibrations, and the polarisability is by Clausius and Mossotti's relation. A single permittivity is a mean over directions, and the single index and the reflectance follow from the mean electronic permittivity. The principal indices are listed lowest first, and the birefringence is their spread.", "Tensors have x along a and y in the plane of a and b, and a Born tensor is that of the atom at its site's listed position, with a row for each direction of the field.", "The structure's stability wasn't tested in HSE06.", "The remaining notes are on the crystal's structure and ground state.", "The gap in r²SCAN+rVV10 is typically 20 to 30% too narrow, by our tests."], "caution": "Some of these results are doubtful; see the notes after them.", "structure": {"cell": {"a": 6.805, "b": 12.898, "c": 6.071}, "sites": [["K", "8j", 0.1603, 0.3536, 0], ["Si", "4a", 0, 0, 0.25], ["P", "8j", 0.1666, 0.0968, 0]], "relaxed_in": "r²SCAN+rVV10", "starting_structure": "a calculated one from the Materials Project"}, "values": {"electronic_permittivity": 4.89, "refractive_index": 2.21, "principal_refractive_indices": [2.045, 2.067, 2.495], "birefringence": 0.45, "reflectance_below_the_gap": 0.142, "electronic_polarisability_Å3_per_formula_unit": 18.0, "electronic_permittivity_tensor": [[4.18, 0, 0], [0, 4.27, 0], [0, 0, 6.23]], "born_charges_e": [{"site": "K", "mean": 1.18, "tensor": [[1.22, 0.27, 0], [0.18, 1.15, 0], [0, 0, 1.17]]}, {"site": "Si", "mean": 1.86, "tensor": [[0.7, 0, 0], [0, 0.85, 0], [0, 0, 4.04]]}, {"site": "P", "mean": -2.11, "tensor": [[-1.57, -0.46, 0], [-0.52, -1.58, 0], [0, 0, -3.18]]}]}, "ground_state": {"method": "r²SCAN+rVV10", "program": "dft", "energy_above_hull_meV_per_atom": 0, "magnetic_order": "none"}, "notes_on_the_results": {"notes": ["The field's k-mesh was a little too coarse. So HSE06's response is corrected by two thirds of the change that r²SCAN shows from that mesh to a converged one, since HSE06's electronic permittivity changed by about that share in our tests. Uncorrected, the mean electronic permittivity is 4.77.", "Where the gap without exact exchange is narrow or closed, as it is here, HSE06's electronic permittivity can be far off."]}, "run_times": {"this_property": ["HSE06 single point (10 atoms, 16 k-points): 8 s on 16 vCPUs (AMD EPYC).", "HSE06 DFPT permittivity and Born charges with their ground state (10 atoms, 16 k-points): 7.9 min on 16 vCPUs (AMD EPYC).", "r²SCAN DFPT permittivity and Born charges with their ground state (10 atoms, 16 k-points): 38 s on 4 vCPUs (AMD EPYC).", "r²SCAN DFPT permittivity and Born charges with their ground state (10 atoms, 72 k-points, further k-points of its own for the field's response): 10 s on 16 vCPUs (AMD EPYC).", "Together these used 2.2 vCPU-hours."]}}